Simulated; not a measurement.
{"formula": "SrPd6Ag6", "space_group": "Immm", "property": "Bader charges", "method": {"name": "r²SCAN, with Bader's analysis of the density", "program": "our DFT code", "known_error": "In our tests on over 100 crystals, our DFT code's and VASP's mean charges of an element differed by 0.01 e in the median, and by about 0.3 e at most, in perchlorates, where our DFT code's match a calculation with all the electrons."}, "notes": ["Sites are numbered by element in the order of the structure's list, and are given only where an element's atoms differ by 0.05 e or more.", "A Bader charge is not an oxidation state: in a salt it's usually smaller, and in an alloy it also counts how the atoms share the space.", "Our own script averages the atoms' charges, and gives any maximum of the density on a bond between two like atoms of a non-metal or metalloid to those atoms.", "Electrons between the atoms, as in an electride, count as an atom's unless the density has a maximum there."], "values": {"mean_charges_e": {"Sr": 1.46, "Pd": -0.28, "Ag": 0.04}, "charges_of_unlike_sites_e": {"Ag1": 0.07, "Ag2": -0.04, "Ag3": 0.08}, "mean_basin_volumes_Å3": {"Sr": 18.1, "Pd": 17.7, "Ag": 17.9}}, "structure": {"cell": {"a": 5.347, "b": 9.297, "c": 9.321}, "sites": [["Sr", "2a", 0, 0, 0], ["Pd", "4j", 0.5, 0, 0.2256], ["Pd", "8k", 0.25, 0.25, 0.25], ["Ag", "4g", 0, 0.353, 0], ["Ag", "4h", 0, 0.2869, 0.5], ["Ag", "4i", 0, 0, 0.3496]], "relaxed_in": "r²SCAN", "starting_structure": "a calculated one from the Alexandria database"}, "ground_state": {"method": "r²SCAN", "program": "our DFT code", "energy_above_hull_meV_per_atom": 13, "magnetic_order": "none"}, "run_times": {"this_property": ["Our DFT code, r²SCAN single point with Bader charges (13 atoms, 384 k-points): 19 s on 16 vCPUs (Intel Xeon)."]}}